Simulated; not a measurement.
{"formula": "La5Zn3", "space_group": "I4/mcm", "property": "orbital make-up of the electronic states", "method": {"name": "r²SCAN, with Löwdin's projections of the states", "program": "our DFT code", "known_error": "In our tests on 61 crystals, our DFT code and VASP agreed within 0.05 eV on a centre and 1 point on a share nine times in ten, but another choice of orbitals often changes a share by 10 to 60% of itself, and typically moves a centre by 0.1 eV, or by 0.3 for an early metal's d and 0.7 for a metal's p."}, "notes": ["Our DFT code projects the states on free atoms' orbitals, made orthogonal by Löwdin's method, and our own script averages over energy, so counts and shares are approximate.", "A shell's centre is the mean energy of the middle 80% of its filled states, over all its element's atoms, and its marks are the means around their 10% and 90% points. Its count includes its share of the bonds, so a formally empty shell has one too.", "In our tests against measurement (in arXiv:1505.05245 and arXiv:2007.11150), r²SCAN put the d states of Zn and Cd 1.6 to 3.2 eV too high.", "Energies are from the Fermi level, and states are counted down to −12 eV, or −17 for La 5d and Zn 3d. A shell may have gaps between its marks, so its centre is a mean and needn't be a level. Weight in a distant band can pull a mark far out, and the centre too.", "Densities of states are of both spins, and are converged to about 5%, except beside narrow peaks and in dips. Those at the Fermi level are averaged over about 0.1 eV, so beside a steep edge they take in its tail.", "The rest of the states lies in shells that aren't named, such as most elements' outer s, or in no orbital, as between the atoms. Most metals' empty p shells aren't projected on, so their neighbours' counts and shares take in part of that weight.", "The d shell of La is wide enough to take in part of the neighbours' states, so its weight in the filled states and at the Fermi level can be too high.", "The f shell of La is empty in the free atom, so its count is mixed in from other states, and its weight in the filled states and at the Fermi level depends much on the projection."], "caution": "The crystal's structure or ground state is in some doubt; see the notes after the results.", "structure": {"cell": {"a": 12.453, "c": 5.905}, "sites": [["La", "4b", 0, 0.5, 0.25], ["La", "16k", 0.0905, 0.2204, 0], ["Zn", "4a", 0, 0, 0.25], ["Zn", "8h", 0.1604, 0.6604, 0]], "relaxed_in": "r²SCAN", "starting_structure": "a calculated one from the Alexandria database"}, "values": {"filled_shells": {"La 5d": {"electrons_per_atom": 2.6, "centre_eV": -1.16, "lower_mark_eV": -4.1, "upper_mark_eV": -0.2}, "La 4f": {"electrons_per_atom": 0.1, "centre_eV": -0.7, "lower_mark_eV": -3.1, "upper_mark_eV": -0.1}, "Zn 3d": {"electrons_per_atom": 9.9, "centre_eV": -6.98, "lower_mark_eV": -7.1, "upper_mark_eV": -6.9}}, "states_at_the_fermi_level_per_eV_per_atom": 0.86, "mean_states_per_eV_per_atom_in_ranges_from_the_fermi_level": {"−1.5 to 0 eV": 1.04, "−0.3 to 0 eV": 1.07, "0 to 0.3 eV": 1.04, "0 to 1.5 eV": 1.31}, "shares_at_the_fermi_level_percent": {"La 5d": 70, "La 4f": 8, "the rest": 21}, "states_at_the_fermi_level_per_eV_per_atom_of_its_element": {"La 5d": 0.97, "La 4f": 0.11, "Zn 3d": 0.009}}, "ground_state": {"method": "r²SCAN", "program": "our DFT code", "energy_above_hull_meV_per_atom": 60, "magnetic_order": "ferromagnetic"}, "notes_on_the_results": {"notes": ["Within 1.5 eV of the Fermi level the density of states, per eV and atom and averaged over about 0.1 eV, is highest (1.56) at +1.20 eV. Within 1.5 eV of the Fermi level it is lowest (0.55) at the lower end of that range.", "The remaining notes are on the crystal's structure and ground state.", "Another structure of this formula, one from Alexandria in space group P4/mmm, lies 57 meV per atom below the crystal.", "DFT often gives a metal weak moments that the real one lacks, so this one's may not be real."]}, "run_times": {"this_property": ["Our DFT code, r²SCAN single point with density of states, 3 runs (16 atoms, 12×12×12 k-mesh for the density of states, spin-polarised): from 4.0 min (7×7×7 k-mesh) to 8.6 min (10×10×10 k-mesh) on 16 vCPUs (Intel Xeon), summing to 19 min."]}}